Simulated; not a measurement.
{"formula": "Cr2Ni9Rh", "space_group": "P4/mmm", "property": "plasma frequency and Fermi velocity", "method": {"name": "r²SCAN", "program": "The DFT code and BoltzTraP2 26.3.1", "known_error": "In our tests on 28 metals, its plasma frequencies missed the measured ones by 13% in the median and were mostly too high, most of all in the magnets Fe and FeSn, at 1.7 and 2.6 times the measured."}, "notes": ["BoltzTraP2 interpolated the bands from 2356 irreducible k-points. The sums over the Fermi surface are at 300 K, without spin–orbit coupling. The plasma frequency is Drude's, unscreened. All electrons are taken to have one mean free path λ, which isn't calculated. Correlations that make electrons heavier are left out.", "These are the figures of the magnetic order that is given, and can change much with that order.", "The remaining notes are on the crystal's structure and ground state.", "r²SCAN puts the magnetic metals Cr, Fe and Co too low in energy beside many of their compounds, so one that has been made can seem unstable, most of all where that element is among its competing phases.", "r²SCAN can give a metal moments that are too large, or that the real one lacks, and can choose the wrong order."], "caution": "The crystal's structure or ground state is in some doubt; see the notes after the results.", "values": {"plasma_frequency_eV": 3.92, "rms_fermi_velocity_1e5_m_per_s": 2.52, "resistivity_times_mean_free_path_1e-16_ohm_m2": 9.53, "lowest_plasma_frequency_eV": 3.22, "highest_plasma_frequency_eV": 4.23, "resistivity_times_mean_free_path_along_best_axis_1e-16_ohm_m2": 8.21, "resistivity_times_mean_free_path_along_worst_axis_1e-16_ohm_m2": 14.1, "spin_polarisation_of_current_percent": 21}, "structure": {"cell": {"a": 3.556, "c": 10.717}, "sites": [["Cr", "2g", 0, 0, 0.3374], ["Ni", "1c", 0.5, 0.5, 0], ["Ni", "2e", 0, 0.5, 0.5], ["Ni", "2h", 0.5, 0.5, 0.3339], ["Ni", "4i", 0, 0.5, 0.1679], ["Rh", "1a", 0, 0, 0]], "relaxed_in": "r²SCAN", "starting_structure": "a calculated one from the Alexandria database"}, "ground_state": {"method": "r²SCAN", "program": "dft", "energy_above_hull_meV_per_atom": 64, "magnetic_order": "ferromagnetic"}, "notes_on_the_results": {"notes": ["The plasma frequency is 4.23 eV in the ab plane and 3.22 along c, with a root mean square of 3.92.", "The resistivity times λ is 8.21 × 10⁻¹⁶ Ω m² in the ab plane and 14.1 along c, with a harmonic mean of 9.53.", "The mean plasma frequency is 3.05 eV for the majority spin and 2.46 eV for the minority spin, which add in squares. In these sums the two spins have 0.52 and 0.53 states per eV and atom, with root-mean-square velocities of 2.79 and 2.23 × 10⁵ m/s. With one relaxation time, the current's spin polarisation is 21%, in favour of the majority spin.", "The remaining notes are on the crystal's structure and ground state.", "The ground state leaves out spin–orbit coupling, which is strong on Rh, and can change or remove the moments, and with them the order and any gap."]}, "run_times": {"this_property": ["r²SCAN single point with band energies, 19 runs (12 atoms, 726 k-points, spin-polarised): from 15 s (bands at 60 k-points) to 65 s (bands at 320 k-points) on 16 vCPUs (Intel Xeon), summing to 12 min.", "BoltzTraP2, band interpolation and Boltzmann transport, 5 runs (12 atoms): from 8 s (28 bands, 60 irreducible k-points) to 63 s (29 bands, 2,356 irreducible k-points) on 4 vCPUs (Intel Xeon), summing to 1.9 min.", "Together these used 3.3 vCPU-hours."]}}